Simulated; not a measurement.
{"reaction": "TiMe4 + H2O → TiMe3(OH) + CH4", "what": "Exchange of Me in tetramethyltitanium with H2O, in the gas", "ligands": {"Me": "methyl", "OH": "hydroxo"}, "about": "Each species is calculated as one uncharged molecule in vacuum, in its lowest form found, whatever its form in a real solid, liquid or vapour. Molecules are chosen to fill series, and some have never been made.", "series": ["Exchange of Me in MMe4 with H2O, in the gas", "Exchange of X in TiX4 with H2O, in the gas", "Exchange of Me in TiMe4 with a co-reactant, in the gas"], "method": {"program": "Our DFT code, in Gaussian basis sets, with all electrons and scalar relativity (X2C).", "structures": "Shapes, conformers and spins were searched with the learned potential OrbMol-v2. The lowest few of each spin were then relaxed in PBE0-D3(BJ), which also gave the harmonic vibrations. That used x2c-TZVPPall on C and H, and the energies' basis on other atoms.", "energies": "Single points on those structures, each with a search for lower electronic states, in x2c-TZVPPall (quadruple zeta from K on) with added diffuse functions, and with no counterpoise correction. Open shells are unrestricted, and so is a singlet where that lowers it. Each species has the spin that is lowest in ωB97M-V, which is the main method. ωB97M(2) is a double hybrid.", "CCSD(T)": "On restricted Hartree–Fock orbitals, in x2c-TZVPPall, plus MP2's change on going to x2c-QZVPPall with added diffuse functions. Hf to Hg instead have cc-pwCVTZ-PP and cc-pwCVQZ-PP, with core potentials. The valence is correlated, with any shells just under it, and the rest is frozen. It isn't extrapolated to a complete basis.", "ωB97M-V in PySCF": "A repeat in a second code, PySCF, on the same structures, in def2-TZVPPD, which has core potentials beyond Kr and otherwise no relativity.", "thermal_terms": "An ideal gas at 1 bar, of rigid rotors with PBE0-D3(BJ)'s unscaled harmonic vibrations. The entropy of modes under about 100 cm⁻¹ is damped by Grimme's formula. Only one conformer counts, so entropies and free energies of floppy molecules are rough. All the methods share these terms, and the spin–orbit shift.", "charges_and_bond_orders": "Intrinsic charges and spin populations come from our DFT code's own form of intrinsic atomic orbitals, and bond orders are Wiberg–Mayer indices in similar orbitals.", "spin_orbit_coupling": "Only degenerate radicals' first-order lowering is counted, from their PBE0 orbitals, or for a free atom from our DFT code's built-in PBE atom."}, "check_against_measurements": "This reaction counts as unchecked, as the check had too few cases like it. On 30 measured exchange enthalpies (nearly all the mean, per ligand, of replacing all of a centre's halides, methyls or hydrides with HF or water), ωB97M-V is off by a mean of 5 kJ/mol (11%), and passes the marks that were set beforehand.", "check_of_the_search": "Of 139 random reactions that were searched again, with 2.5 times the effort and other random starts, 0 of 263 species and 2 of 32 saddles came out over 4 kJ/mol lower. The largest fall in a barrier was 41 kJ/mol (13%). The reaction enthalpies moved by a mean of 0.1 kJ/mol (0.04%). That leaves out 1 whose repeat hadn't ended.", "products_less_reactants": {"enthalpy_at_298_K_kJ_per_mol": {"ωB97M-V": -178.0, "PBE0-D3(BJ)": -173.3, "r²SCAN-D4": -181.2, "ωB97M(2)": -184.3, "CCSD(T)": -181.2, "ωB97M-V in PySCF": -176.3}, "agreement": "The 6 values agree on its sign. They span 11 kJ/mol, or 6% of ωB97M-V's.", "its_parts_kJ_per_mol": {"ωB97M-V electronic energy": -181.9, "spin–orbit shift": 0.0, "PBE0-D3(BJ) zero-point energy": 4.8, "heating to 298 K": -0.9}, "PBE0-D3(BJ)_entropy_at_298_K_J_per_mol_K": 14, "ωB97M-V_Gibbs_energy_at_1_bar_kJ_per_mol": {"298 K": -182, "500 K": -185, "700 K": -187}, "D3(BJ)_dispersion's_part_of_PBE0's_value_kJ_per_mol": 3.3}, "barrier": {"path": "One step, in the reactant's spin, in which one molecule of the co-reactant binds to the centre, and passes a hydrogen to the leaving ligand's donor atom. No other mechanism was searched, and one may be faster. Any complex of the two reactants isn't calculated here. Where a Lewis acid meets a base such as NH3 or H2O, the barrier from their complex can be higher by 100 kJ/mol or more.", "search": "It's the lowest found in 16 tries with the learned potential OrbMol-v2, refined in PBE0-D3(BJ). Only the potential's own saddle, which lies close by, was followed downhill to both sides.", "check_against_measurements": "This kind of step is unchecked, as the check had no such case. A check on 9 measured activation energies (of β-hydride elimination from alkyls of B, Al and Ga, and of the decay of SiH4, Si2H6 and GeH4) missed its marks, as only 5 gave a saddle in PBE0. With ωB97M-V added for such saddles, 9 of the same cases give one, and ωB97M-V is off by a mean of 10 kJ/mol (6.3%), and most on Si2H6, whose saddle lies under its products. Its changes between like molecules are 83% off, and too few are clear for a verdict.", "from_the_separate_reactants_to_the_saddle_without_tunnelling": {"enthalpy_at_298_K_kJ_per_mol": {"ωB97M-V": 12.8, "PBE0-D3(BJ)": 5.0, "r²SCAN-D4": -1.9, "ωB97M(2)": 8.6, "CCSD(T)": 7.6, "ωB97M-V in PySCF": 12.2}, "agreement": "The 6 values leave its sign open, as at least one is within 4 kJ/mol of zero. They span 15 kJ/mol, or 115% of ωB97M-V's.", "its_parts_kJ_per_mol": {"ωB97M-V electronic energy": 15.4, "spin–orbit shift": 0.0, "PBE0-D3(BJ) zero-point energy": 5.5, "heating to 298 K": -8.2}, "PBE0-D3(BJ)_entropy_at_298_K_J_per_mol_K": -154, "ωB97M-V_Gibbs_energy_at_1_bar_kJ_per_mol": {"298 K": 59, "500 K": 88, "700 K": 117}, "D3(BJ)_dispersion's_part_of_PBE0's_value_kJ_per_mol": -9.3}, "saddle_in_PBE0-D3(BJ)": {"imaginary_wavenumber_cm⁻¹": 996, "breaking": [{"bond": "O–H", "length_Å": 1.148, "order": 0.47}, {"bond": "Ti–C", "length_Å": 2.304, "order": 0.45}], "forming": [{"bond": "C–H", "length_Å": 1.473, "order": 0.34}, {"bond": "Ti–O", "length_Å": 2.07, "order": 0.43}], "moving_hydrogen's_intrinsic_charge_e": 0.32, "centre's_intrinsic_charge_e": 1.47, "atoms_Å": "Ti 0.000 0.000 0.000; C -1.067 1.008 1.438; H -0.962 0.488 2.397; H -0.703 2.033 1.549; H -2.128 1.029 1.166; C 1.744 1.099 -0.279; H 1.512 2.084 -0.696; H 2.207 1.236 0.705; H 2.464 0.603 -0.933; C 1.084 -1.566 0.840; H 1.789 -1.184 1.583; H 1.650 -2.118 0.083; H 0.388 -2.253 1.333; C -0.527 0.648 -2.148; H 0.431 0.737 -2.659; H -1.284 0.399 -2.901; H -0.809 1.638 -1.769; O -1.230 -1.448 -0.823; H -0.954 -0.652 -1.604; H -0.861 -2.312 -1.013"}}, "rates": {"method": "Transition-state theory for this one path, with no tunnelling or recrossing, for a free precursor molecule in 100 Pa of the co-reactant. It's capped where the step or its reverse would outrun the collisions of hard spheres 5 Å across. Where the two bind by over about 90 kJ/mol, most of the precursor can be held as their complex, and reacts more slowly than this. It's the forward rate alone, in the high-pressure limit, so a small molecule at a reactor's pressure can be far slower, and a surface far faster. The rates aren't checked against measurements, and an error of 10 kJ/mol changes one 8-fold at 300 °C. The methods share their entropies, whose error can be tenfold too, and isn't in the spread.", "200 °C": {"log10_of_the_rate_per_s": {"ωB97M-V": 0.7, "PBE0-D3(BJ)": 1.5, "r²SCAN-D4": 2.3, "ωB97M(2)": 1.1, "CCSD(T)": 1.3}, "spread_across_methods_in_powers_of_ten": 1.6, "in_ωB97M-V": {"set_by": "the saddle", "ΔH_kJ_per_mol": 12, "log10_of_the_prefactor_of_exp(−ΔH/RT)_per_s": 2.0}}, "300 °C": {"log10_of_the_rate_per_s": {"ωB97M-V": 1.1, "PBE0-D3(BJ)": 1.8, "r²SCAN-D4": 2.4, "ωB97M(2)": 1.4, "CCSD(T)": 1.5}, "spread_across_methods_in_powers_of_ten": 1.3, "in_ωB97M-V": {"set_by": "the saddle", "ΔH_kJ_per_mol": 12, "log10_of_the_prefactor_of_exp(−ΔH/RT)_per_s": 2.2}}, "400 °C": {"log10_of_the_rate_per_s": {"ωB97M-V": 1.4, "PBE0-D3(BJ)": 2.0, "r²SCAN-D4": 2.5, "ωB97M(2)": 1.7, "CCSD(T)": 1.8}, "spread_across_methods_in_powers_of_ten": 1.1, "in_ωB97M-V": {"set_by": "the saddle", "ΔH_kJ_per_mol": 13, "log10_of_the_prefactor_of_exp(−ΔH/RT)_per_s": 2.3}}}, "species": [{"species": "TiMe4", "name": "tetramethyltitanium", "formula": "C4H12Ti", "spin": "singlet", "starts_relaxed": {"by the learned potential": 16, "by DFT, until clearly higher": 1}, "in_PBE0-D3(BJ)": {"bonds_to_the_centre": [{"ligand": "Me", "count": 4, "distances_Å": {"Ti–C": 2.063}, "bond_order": 0.9, "relaxed_force_constant_N_per_m": 195, "ligand's_intrinsic_charge_e": -0.36}], "angles_degrees": {"C–Ti–C": [109, 110]}, "centre's_charge_e": {"intrinsic": 1.45, "Bader": 1.96}, "dipole_moment_D": 0.01, "highest_filled_level_eV": -7.53, "orbital_gap_eV": 6.23, "zero_point_energy_kJ_per_mol": 356.3, "entropy_at_298_K_J_per_mol_K": 414, "strongest_harmonic_infrared_bands_[cm⁻¹,km/mol]": [[595, 367], [1141, 63], [1405, 34], [1414, 9], [3108, 55]], "atoms_Å": "Ti 0.000 0.000 0.000; C -1.450 0.609 1.335; H -1.311 0.111 2.301; H -1.393 1.692 1.488; H -2.447 0.362 0.954; C 1.651 1.224 0.182; H 1.482 2.171 -0.341; H 1.852 1.437 1.237; H 2.533 0.739 -0.251; C 0.549 -1.945 0.411; H 1.333 -1.964 1.176; H 0.932 -2.432 -0.492; H -0.311 -2.516 0.778; C -0.730 0.121 -1.926; H 0.089 0.306 -2.629; H -1.225 -0.815 -2.205; H -1.454 0.939 -2.009"}}, {"species": "H2O", "name": "water", "formula": "H2O", "smiles": "O", "spin": "singlet"}, {"species": "TiMe3(OH)", "name": "hydroxotrimethyltitanium", "formula": "C3H10OTi", "spin": "singlet", "starts_relaxed": {"by the learned potential": 24, "by DFT, until clearly higher": 1}, "in_PBE0-D3(BJ)": {"bonds_to_the_centre": [{"ligand": "Me", "count": 3, "distances_Å": {"Ti–C": 2.065}, "bond_order": 0.88, "relaxed_force_constant_N_per_m": 197, "ligand's_intrinsic_charge_e": -0.36}, {"ligand": "OH", "count": 1, "distances_Å": {"Ti–O": 1.78}, "bond_order": 1.05, "relaxed_force_constant_N_per_m": 316, "ligand's_intrinsic_charge_e": -0.37}], "angles_degrees": {"C–Ti–C": [108], "C–Ti–O": [110, 112]}, "centre's_charge_e": {"intrinsic": 1.48, "Bader": 2.06}, "dipole_moment_D": 1.15, "highest_filled_level_eV": -7.49, "orbital_gap_eV": 6.19, "zero_point_energy_kJ_per_mol": 300.3, "entropy_at_298_K_J_per_mol_K": 430, "strongest_harmonic_infrared_bands_[cm⁻¹,km/mol]": [[218, 148], [590, 248], [797, 218], [1146, 33], [3991, 241]], "atoms_Å": "Ti 0.000 0.000 0.000; C 0.244 1.404 -1.495; H 0.425 0.919 -2.459; H 1.088 2.065 -1.275; H -0.666 2.008 -1.570; C -0.389 1.011 1.758; H -1.289 1.623 1.633; H -0.553 0.310 2.583; H 0.448 1.665 2.021; C -1.662 -1.137 -0.462; H -1.872 -1.866 0.327; H -1.528 -1.673 -1.407; H -2.527 -0.472 -0.560; O 1.473 -0.984 0.167; H 1.883 -1.844 0.123"}}, {"species": "CH4", "name": "methane", "formula": "CH4", "smiles": "C", "spin": "singlet"}], "run_times": ["search over shapes, conformers and spins, with the learned potential OrbMol-v2, 4 runs (3 to 17 atoms): 13 to 61 s each on 4 vCPUs (AMD EPYC).", "PBE0-D3(BJ) relaxations and vibrations, in our DFT code (17 atoms): 216 s on 8 vCPUs (AMD EPYC).", "single points in four functionals, with PBE0's charges and bond orders, in our DFT code, 2 runs (17 to 20 atoms): 95 to 222 s each on 8 vCPUs (AMD EPYC).", "PBE0-D3(BJ) relaxations and vibrations, in our DFT code, 3 runs (3 to 15 atoms): 7 to 191 s each on 4 vCPUs (AMD EPYC).", "single points in four functionals, with PBE0's charges and bond orders, in our DFT code, 3 runs (3 to 15 atoms): 13 to 115 s each on 4 vCPUs (AMD EPYC).", "CCSD(T) in a triple-zeta basis, and MP2 in a quadruple-zeta one, in our DFT code, 3 runs (15 to 20 atoms): 101 to 347 s each on 16 vCPUs (AMD EPYC).", "CCSD(T) in a triple-zeta basis, and MP2 in a quadruple-zeta one, in our DFT code, 2 runs (3 to 5 atoms): 3 to 5 s each on 4 vCPUs (AMD EPYC).", "search for the saddle point, with the learned potential OrbMol-v2 (20 atoms): 424 s on 4 vCPUs (AMD EPYC).", "PBE0-D3(BJ) saddle search and vibrations, in our DFT code (20 atoms): 128 s on 8 vCPUs (AMD EPYC)."]}